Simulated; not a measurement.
{"formula": "In2Se5", "space_group": "I4/m", "property": "refractive index and optical absorption", "method": {"name": "r²SCAN+rVV10 by independent particles, moved to HSE06's gap, without excitons, local fields, phonons or spin–orbit coupling", "program": "dft", "known_error": "In our tests on 54 crystals with direct gaps over 1.2 eV, it missed the refractive index measured below the gap by 3% on average, while Abbe numbers were about a quarter too high, and absorption near the edge was often only half the measured."}, "notes": ["Local fields, which are strong in a molecule or a molecular ion, would lower the index most along its bonds, and can halve the birefringence.", "The onsets share the error of HSE06's gap. In our tests on 150 semiconductors to which it gave 1 to 4 eV, HSE06 missed the measured gap by 0.3 eV on average, and was up to about 1 eV too narrow in ionic ones.", "Coordinates of k are in the reciprocal axes of the conventional cell.", "The remaining notes are on the crystal's structure and ground state.", "The gap in r²SCAN+rVV10 is typically 20 to 30% too narrow, by our tests."], "caution": "The crystal's structure or ground state is in some doubt; see the notes after the results.", "structure": {"cell": {"a": 7.345, "c": 7.001}, "sites": [["In", "4d", 0, 0.5, 0.25], ["Se", "2a", 0, 0, 0], ["Se", "8h", 0.1874, 0.3115, 0]], "relaxed_in": "r²SCAN+rVV10", "starting_structure": "a calculated one from the Open Quantum Materials Database"}, "values": {"refractive_index_at_long_wavelengths": 3.16, "electronic_permittivity": 10.0, "refractive_index_at_589_nm": 3.93, "refractive_index_at_589_nm_by_polarisation": {"across c": 4.29, "along c": 3.08}, "birefringence_at_long_wavelengths": 0.656, "birefringence_at_589_nm": 1.207, "abbe_number": null, "onset_of_direct_absorption_at_1_per_μm_eV": 2.15, "onset_above_band_gap_eV": 0.21, "onset_of_direct_absorption_at_10_per_μm_eV": 2.43, "direct_absorption_at_589_nm_per_μm": 0, "efficiency_of_an_ideal_solar_cell_0.5_μm_thick_by_direct_absorption_percent": 17.0}, "ground_state": {"method": "r²SCAN+rVV10", "program": "dft", "energy_above_hull_meV_per_atom": 43, "magnetic_order": "none"}, "notes_on_the_results": {"notes": ["Every transition is moved up by 0.36 eV, which makes the least direct gap 2.15 eV, as in HSE06. The band gap in HSE06 is 1.94 eV, and without phonons nothing is absorbed between the two.", "The transition across r²SCAN+rVV10's least direct gap, at a point near k = (0.28, 0.14, 0.01), is allowed: its Kane energy 2|p|²/m is 2.29 eV, as a mean over polarisations (3.4 across c and 0.11 along c).", "The polarisations' onsets lie close together: their spread, from where one reaches 1 per μm to where all do, is 0.05 eV.", "Up to 9 eV, the mean ε₂, smoothed, has peaks of 23 at 3.3 eV and 6.9 at 6.9 eV.", "The mean index rises by 0.9140 from 656 to 486 nm, for an Abbe number of 3.2, which doesn't count, since the crystal absorbs at or near those wavelengths.", "Sunlight (AM1.5G) offers 15.9 mA/cm² above the band gap of 1.94 eV, of which a film 500 nm thick on a mirror, with no reflection at its front, absorbs 11.3 by direct transitions. With only the radiative loss of a perfect absorber with that gap, a film's efficiency would be 17.0%.", "The remaining notes are on the crystal's structure and ground state.", "Another structure of this formula, one built by analogy with a form of In₂Te₅, in space group Cc, lies 24 meV per atom below the crystal."]}, "run_times": {"this_property": ["HSE06 single point with band energies (7 atoms, 45 k-points, bands at 8 k-points): 21 s on 16 vCPUs (AMD EPYC).", "r²SCAN+rVV10 single point with independent-particle optics, 2 runs (7 atoms, 96 k-points): 16 s (1 k-point for the optics, 14 empty bands) and 2.6 min (35 empty bands) on 4 vCPUs (AMD EPYC).", "Together these used 17 vCPU-minutes."]}}